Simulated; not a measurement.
{"formula": "Pt3Cu12Au", "space_group": "P4/mmm", "property": "orbital make-up of the electronic states", "method": {"name": "r²SCAN, with Löwdin's projections of the states", "program": "our DFT code", "known_error": "In our tests on 61 crystals, our DFT code and VASP agreed within 0.05 eV on a centre and 1 point on a share nine times in ten, but another choice of orbitals often changes a share by 10 to 60% of itself, and typically moves a centre by 0.1 eV, or by 0.3 for an early metal's d and 0.7 for a metal's p."}, "notes": ["Our DFT code projects the states on free atoms' orbitals, made orthogonal by Löwdin's method, and our own script averages over energy, so counts and shares are approximate.", "A shell's centre is the mean energy of the middle 80% of its filled states, over all its element's atoms, and its marks are the means around their 10% and 90% points. Its count includes its share of the bonds, so a formally empty shell has one too.", "Energies are from the Fermi level, and states are counted down to −12 eV. A shell may have gaps between its marks, so its centre is a mean and needn't be a level. Weight in a distant band can pull a mark far out, and the centre too.", "Densities of states are of both spins, and are converged to about 5%, except beside narrow peaks and in dips. Those at the Fermi level are averaged over about 0.1 eV, so beside a steep edge they take in its tail.", "These states are calculated without spin–orbit coupling, which would split Au 5d and Pt 5d."], "caution": "Some of these results are doubtful; see the notes after them.", "structure": {"cell": {"a": 3.696, "c": 14.787}, "sites": [["Pt", "1a", 0, 0, 0], ["Pt", "2g", 0, 0, 0.2484], ["Cu", "1c", 0.5, 0.5, 0], ["Cu", "1d", 0.5, 0.5, 0.5], ["Cu", "2h", 0.5, 0.5, 0.2479], ["Cu", "4i", 0, 0.5, 0.124], ["Cu", "4i", 0, 0.5, 0.3718], ["Au", "1b", 0, 0, 0.5]], "relaxed_in": "r²SCAN", "starting_structure": "a calculated one from the Alexandria database"}, "values": {"filled_shells": {"Pt 5d": {"electrons_per_atom": 9.3, "centre_eV": -3.16, "lower_mark_eV": -5.3, "upper_mark_eV": -0.9}, "Cu 3d": {"electrons_per_atom": 9.8, "centre_eV": -2.53, "lower_mark_eV": -4.3, "upper_mark_eV": -1.2}, "Au 5d": {"electrons_per_atom": 9.7, "centre_eV": -5.16, "lower_mark_eV": -6.4, "upper_mark_eV": -2.2}}, "states_at_the_fermi_level_per_eV_per_atom": 0.29, "mean_states_per_eV_per_atom_in_ranges_from_the_fermi_level": {"−1.5 to 0 eV": 1.3, "−0.3 to 0 eV": 0.43, "0 to 0.3 eV": 0.24, "0 to 1.5 eV": 0.23}, "shares_at_the_fermi_level_percent": {"Cu 3d": 34, "Pt 5d": 14, "Au 5d": 1, "the rest": 51}, "states_at_the_fermi_level_per_eV_per_atom_of_its_element": {"Pt 5d": 0.22, "Cu 3d": 0.13, "Au 5d": 0.048}}, "ground_state": {"method": "r²SCAN", "program": "our DFT code", "energy_above_hull_meV_per_atom": 0, "magnetic_order": "none"}, "notes_on_the_results": {"notes": ["Within 1.5 eV of the Fermi level the density of states, per eV and atom and averaged over about 0.1 eV, is highest (2.75) at −1.45 eV. Within 1.5 eV of the Fermi level it is lowest (0.19) at +0.60 eV.", "The rest of the states lies in shells that aren't named, such as most elements' outer s, or in no orbital, as between the atoms. At the Fermi level it is so large that the named shells are a poor description. Most metals' empty p shells aren't projected on, so their neighbours' counts and shares take in part of that weight."]}, "run_times": {"this_property": ["Our DFT code, r²SCAN single point with density of states (16 atoms, 300 k-points, 1,620-point k-mesh for the density of states): 60 s on 16 vCPUs (Intel Xeon)."]}}